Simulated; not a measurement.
{"formula": "ScNbRu2", "space_group": "Fm-3m", "property": "plasma frequency and Fermi velocity", "method": {"name": "r²SCAN", "program": "The DFT code and BoltzTraP2 26.3.1", "known_error": "In our tests on 28 metals, its plasma frequencies missed the measured ones by 13% in the median and were mostly too high, most of all in the magnets Fe and FeSn, at 1.7 and 2.6 times the measured."}, "notes": ["BoltzTraP2 interpolated the bands from 1771 irreducible k-points. The sums over the Fermi surface are at 300 K, without spin–orbit coupling. The plasma frequency is Drude's, unscreened. All electrons are taken to have one mean free path λ, which isn't calculated. Correlations that make electrons heavier are left out."], "structure": {"cell": {"a": 6.337}, "sites": [["Sc", "4a", 0, 0, 0], ["Nb", "4b", 0.5, 0.5, 0.5], ["Ru", "8c", 0.25, 0.25, 0.25]], "relaxed_in": "r²SCAN", "starting_structure": "a calculated one from the Materials Project"}, "values": {"plasma_frequency_eV": 2.83, "rms_fermi_velocity_1e5_m_per_s": 6.35, "resistivity_times_mean_free_path_1e-16_ohm_m2": 40.4}, "ground_state": {"method": "r²SCAN", "program": "dft", "energy_above_hull_meV_per_atom": 0, "magnetic_order": "none"}, "notes_on_the_results": {"notes": ["On their own k-mesh, these sums have 0.12 states per eV and atom at the Fermi level."]}, "run_times": {"this_property": ["r²SCAN single point with band energies, 8 runs (4 atoms, 9×9×9 k-mesh): from 6 s (bands at 56 k-points) to 11 s (bands at 320 k-points) on 4 vCPUs (AMD EPYC), summing to 72 s.", "r²SCAN single point with band energies (4 atoms, 9×9×9 k-mesh, bands at 1,771 k-points): 10 s on 16 vCPUs (AMD EPYC).", "BoltzTraP2, band interpolation and Boltzmann transport, 5 runs (4 atoms, 4 bands): from 6 s (56 irreducible k-points) to 46 s (1,771 irreducible k-points) on 4 vCPUs (AMD EPYC), summing to 81 s.", "Together these used 13 vCPU-minutes."]}}